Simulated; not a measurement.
{"formula": "BaGe2As2", "space_group": "P4_2mc", "property": "point defect", "of": {"defect": "Te on As's site"}, "method": {"name": "DD-RSH-CAM supercell at one k-point, with the atoms held where r²SCAN+rVV10 left them after a search in PBEsol, and corrected for its size", "program": "VASP 6.6.1, with our DFT code for the band gap and the permittivities, and pydefect 0.10.1 for the correction", "known_error": "Seventeen donors' levels were 0.19 eV from measured ones on average, but the six deeper than 0.1 eV were 0.4 off and the worst 1.7."}, "notes": ["Charges from +3 to −1 were calculated, in a supercell of 60 atoms whose images lie 11.1 Å apart. There, at one mean-value k-point, away from Γ, VASP relaxed twelve defect structures with PBEsol, and then, with r²SCAN+rVV10, the best at each charge that the defect held. A relaxation stops, often at its first step in the second functional, once it is predicted to gain under 4 meV more in the first or 8 meV in the second, and that gain is counted. One that runs out of steps may have up to 50 meV left. The size correction (after Kumagai and Oba) uses a static permittivity of 17 to 21 by axis.", "Only the nearest neighbours are listed, so longer bonds may be left out.", "A shallow level's depth isn't the hybrid's own, since the model takes its mass and permittivity from the study in r²SCAN."], "caution": "Some of these results are doubtful; see the notes after them.", "structure": {"cell": {"a": 7.815, "c": 8.663}, "sites": [["Ba", "2a", 0, 0, 0], ["Ba", "2c", 0, 0.5, 0.023], ["Ge", "4e", 0.1633, 0.5, 0.6076], ["Ge", "4e", 0.3346, 0.5, 0.3673], ["As", "8f", 0.2307, 0.2457, 0.7555]], "relaxed_in": "r²SCAN+rVV10", "starting_structure": "a measured one from the Crystallography Open Database"}, "values": {"host_band_gap_eV": 0.65, "stable_charges": [1, 0], "transition_levels": [{"charges": "+1/0", "above_valence_band_eV": 0.63, "below_conduction_band_eV": 0.01, "kind": "shallow donor"}]}, "ground_state": {"method": "r²SCAN+rVV10", "program": "our DFT code", "energy_above_hull_meV_per_atom": 0, "magnetic_order": "none"}, "notes_on_the_results": {"notes": ["VASP then ran DD-RSH-CAM on two of the defect's structures and on the perfect cell, with the atoms held. Those are the states that were stable in r²SCAN or might become so, and the hybrid hasn't tested any other charge. The valence-band top is the perfect cell's highest level, moved by r²SCAN's step from its k-point to the true top, and the gap of 0.6 eV is DD-RSH-CAM's by our DFT code. DD-RSH-CAM's share of exact exchange falls from 100% at short range to 8% at long range, which is the inverse of the crystal's electronic permittivity, and is half way between at 0.4 Å.", "As the Fermi level rises through the gap, the defect's charge goes from +1 to 0. (+1/0) is shallow: no deeper state of its electron was found, and a hydrogen-like model with a calculated band mass of 0.3 free-electron masses binds it by roughly 0.011 eV. No negative state was found to be stable in the gap.", "Counting from the valence-band top, the study from r²SCAN+rVV10's energies, in HSE06's gap of 0.7 eV, has (+1/0) shallow, about 0.011 eV from the conduction-band bottom by a hydrogen-like model.", "At a charge of +1, it has 2 Ge at 2.64 Å, where As had 2 Ge at 2.42 Å.", "In DD-RSH-CAM some of the charge is in a band at a charge of 0, so that state is left out.", "At a charge of −1 the extra electrons spread widely from each of the search's usual starting structures that settled in PBEsol, whose conduction band lies too low. So three distorted starting structures were relaxed again at a k-point where that band lies 0.44 eV higher. The lowest structure that kept those electrons localised gave no such state back at the usual k-point, with its atoms held. A DX centre isn't ruled out.", "These further numbers aren't settled. A state at a charge of 0 isn't counted, since some of the charge is in a band. If it is counted, then by DD-RSH-CAM's own states, at +1 and 0, (+1/0) lies 0.13 eV below the conduction-band bottom. The energy of so spread an electron depends on the cell. At its one k-point, the perfect crystal's lowest empty level lies 0.13 eV above the conduction-band bottom, and the electron gains up to 0.13 eV by exchange with itself.", "The remaining notes are on the crystal's structure and ground state.", "In r²SCAN+rVV10, a gap as narrow as this crystal's is often half the real one, or less."]}, "run_times": {"this_property": ["Our DFT code, r²SCAN DFPT permittivity and Born charges with their ground state (20 atoms, 5×5×5 k-mesh, further k-points of its own for the field's response): 3.7 min on 16 vCPUs (AMD EPYC).", "Our DFT code, RPA@r²SCAN dielectric matrix at one q-point with its ground state (20 atoms, 1 k-point, 2,207 empty bands, 100 eV screening cutoff): 59 s on 16 vCPUs (AMD EPYC).", "Our DFT code, DD-RSH-CAM single point (20 atoms, 32 k-points): 2.8 min on 32 vCPUs (Intel Xeon).", "Our DFT code, DD-RSH-CAM's screened stand-in single point with band energies (20 atoms, 32 k-points, bands at 1 k-point): 3.0 min on 32 vCPUs (AMD EPYC).", "Our DFT code, r²SCAN single point, 2 runs (20 atoms): 18 s (3×3×3 k-mesh) and 43 s (5×5×5 k-mesh) on 4 vCPUs (AMD EPYC).", "Our DFT code, r²SCAN single point with band energies, 2 runs (20 atoms, 48 k-points): 18 s (bands at 16 k-points) and 30 s (bands at 46 k-points) on 16 vCPUs (AMD EPYC).", "Our DFT code, r²SCAN single point with band energies (20 atoms, 32 k-points, bands at 4 k-points): 26 s on 4 vCPUs (AMD EPYC).", "Our DFT code, HSE06 single point with band energies (20 atoms, 32 k-points, bands at 1 k-point): 2.2 min on 32 vCPUs (AMD EPYC).", "Our DFT code, r²SCAN DFPT Γ-point phonons, permittivity and Born charges with their ground state (20 atoms, 5×5×5 k-mesh, further k-points of its own for the field's response): 7.5 min on 16 vCPUs (AMD EPYC).", "pydefect, finite-size charge corrections, 13 runs: 2 to 3 s each on 4 vCPUs, summing to 32 s.", "Its runs, timed or not, include those on the perfect crystal, and the semilocal search for the defect's structures."]}}